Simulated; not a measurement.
{"formula": "MnTeO3", "space_group": "Pnma", "property": "magnetic ordering temperature, exchange couplings and magnons", "method": {"name": "r²SCAN+U (U = 1.7 eV on Mn) fit to collinear orders' energies, with a classical Monte Carlo", "program": "The DFT code and UppASD 6.0.2", "known_error": "On oxides and fluorides with a U it was mostly too low, and came within a quarter of the measured ordering temperature for 7 of 9 in our first test but only 1 of 11 in a second, where it gave 0.1 to 2 times the measured one, and it was far too high for a ferromagnetic iodide."}, "notes": ["The couplings are from the energies of collinear orders, with the relaxed crystal held. 20 runs were made, in cells of up to 40 atoms. The k-meshes have 18 to 36 points.", "The magnons are from linear spin-wave theory without anisotropy.", "The Curie–Weiss temperature is much rougher than an ordering temperature, and can have the wrong sign where couplings compete.", "A coupling's neighbours are the number of such pairs that an atom of its first site has, on average.", "With the same couplings, quantum spins S would have mean-field and Curie–Weiss temperatures (S + 1)/S times as large as these classical ones.", "With a U the couplings and magnons may still be too strong. Classical spins order too low, which can hide that in the temperature.", "The values leave out spin–orbit coupling.", "The remaining notes are on the crystal's structure and ground state.", "In our tests on oxides of divalent Mn or Ni, the gap in r²SCAN with a U was mostly too narrow, by up to 1.8 eV.", "r²SCAN+U can choose the wrong magnetic order, or give one to a crystal that really has none."], "caution": "The crystal's structure or ground state is in some doubt; see the notes after the results.", "values": {"neel_temperature_K": 47, "mean_field_temperature_K": 65, "curie_weiss_temperature_K": -72, "model_keeps_the_order": true, "magnon_bandwidth_meV": 6.8, "fastest_magnon_speed_km_per_s": 2.6, "mean_spins_with_what_they_induce_μB": {"Mn": 5.0}, "chief_couplings": [{"pair": "Mn–Mn", "distance_Å": 3.9, "neighbours": 2, "spins": "opposed", "J_meV": -2.56}, {"pair": "Mn–Mn", "distance_Å": 4.12, "neighbours": 4, "spins": "opposed", "J_meV": -2.95}, {"pair": "Mn–Mn", "distance_Å": 5.46, "neighbours": 2, "spins": "parallel", "J_meV": -0.24}, {"pair": "Mn–Mn", "distance_Å": 5.67, "neighbours": 4, "spins": "parallel", "J_meV": -0.06}, {"pair": "Mn–Mn", "distance_Å": 5.67, "neighbours": 4, "spins": "parallel", "J_meV": 0.02}, {"pair": "Mn–Mn", "distance_Å": 6.17, "neighbours": 2, "spins": "parallel", "J_meV": -0.14}, {"pair": "Mn–Mn", "distance_Å": 6.71, "neighbours": 4, "spins": "opposed", "J_meV": -0.24}, {"pair": "Mn–Mn", "distance_Å": 7.3, "neighbours": 4, "spins": "opposed", "J_meV": 0.04}]}, "measured": ["Measured: Curie-Weiss temperature -130 K (orthorhombic high-pressure form, MnSeO3 type).", "Measured: Néel temperature 61 K (orthorhombic high-pressure form, MnSeO3 type)."], "structure": {"cell": {"a": 6.166, "b": 7.805, "c": 5.461}, "sites": [["Mn", "4a", 0, 0, 0], ["Te", "4c", 0.0051, 0.25, 0.4862], ["O", "4c", 0.4387, 0.25, 0.6748], ["O", "8d", 0.1793, 0.5711, 0.634]], "relaxed_in": "r²SCAN+U (U = 1.7 eV on Mn)", "starting_structure": "a calculated one from the Materials Cloud three-dimensional crystals database, as copied in the data set Massive Atomic Diversity"}, "ground_state": {"method": "r²SCAN+U", "program": "dft", "energy_above_hull_meV_per_atom": 38, "magnetic_order": "antiferromagnetic"}, "notes_on_the_results": {"notes": ["They are fitted to E = −Σ J e·e over pairs of unit vectors, so a positive J favours parallel spins. There are 9 couplings, out to 7.8 Å, which take in those of longer bonds. Of the couplings, 1 is too small to tell from none, and taken as none. The fit misses the energies by 0.05 meV per spin, where those energies span 18 meV per spin.", "All of one atom's couplings add up to: Mn +16.8 meV. In such a sum each counts as positive where it favours this order. In the model, parallel spins lie 18 meV per spin above this order, with the structure held.", "In the model this order is stable against every small turn, so no spiral, canting or other order lies lower.", "The remaining notes are on the crystal's structure and ground state.", "Learned potentials relaxed some other structures of this formula and put them higher, and DFT didn't calculate them, so one may still be lower."]}, "run_times": {"this_property": ["r²SCAN+U single point, 4 runs (20 atoms, 36 k-points, spin-polarised): 12 to 15 s each on 4 vCPUs (AMD EPYC), summing to 55 s.", "r²SCAN+U single point, 16 runs (40 atoms, spin-polarised): from 8 s (3×3×3 k-mesh) to 17 s (18 k-points) on 16 vCPUs (AMD EPYC), summing to 3.5 min.", "UppASD, classical Heisenberg Monte Carlo temperature scan with the model's ground state and spin waves (4 spins and 52 couplings per cell, supercells of some thousands of spins): 18 s on 16 vCPUs (Intel Xeon).", "Together these used 64 vCPU-minutes."]}}